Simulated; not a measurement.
{"formula": "Zn4BeS5", "space_group": "I-4m2", "property": "point defect", "of": {"defect": "S on Zn's site", "site": ["Zn", "4e", 0, 0, 0.4057]}, "method": {"name": "r²SCAN supercell at one k-point, searched from several starting structures in PBEsol, corrected for its size, and set against HSE06's band edges", "program": "VASP 6.6.1, with our DFT code for the band edges and the permittivity, and pydefect 0.10.1 for the correction", "known_error": "This sort of defect wasn't checked systematically, but donors' levels deeper than 0.1 eV were 0.4 eV from measured ones on average, and anion vacancies' 0.6 eV; formation energies were 0.5 eV off for Schottky and Frenkel pairs, nearly all in halides, and a like calculation of neutral oxygen vacancies was 0.8 eV off."}, "notes": ["The remaining notes are on the crystal's structure and ground state.", "The gap in r²SCAN is typically 20 to 30% too narrow, by our tests."], "caution": "Some of these results are doubtful; see the notes after them.", "structure": {"cell": {"a": 3.726, "c": 26.625}, "sites": [["Zn", "4e", 0, 0, 0.1981], ["Zn", "4e", 0, 0, 0.4057], ["Be", "2a", 0, 0, 0], ["S", "2c", 0, 0.5, 0.25], ["S", "4f", 0, 0.5, 0.042], ["S", "4f", 0, 0.5, 0.6462]], "relaxed_in": "r²SCAN", "starting_structure": "a calculated one, made by putting other elements into a structure from the Materials Project or the Crystallography Open Database and relaxing it with the learned potential PET-OMat"}, "values": {"host_band_gap_eV": 3.75, "stable_charges": [2, 1, 0, -1, -2], "transition_levels": [{"charges": "+2/+1", "above_valence_band_eV": 0.19, "below_conduction_band_eV": 3.56}, {"charges": "+1/0", "above_valence_band_eV": 0.77, "below_conduction_band_eV": 2.98}, {"charges": "0/-1", "above_valence_band_eV": 1.85, "below_conduction_band_eV": 1.9}, {"charges": "-1/-2", "above_valence_band_eV": 2.1, "below_conduction_band_eV": 1.65}], "formation_energy_with_fermi_level_at_valence_band_top_eV": {"+2": 1.53, "+1": 1.73, "0": 2.49, "-1": 4.35, "-2": 6.45}, "formation_energy_with_fermi_level_in_mid_gap_eV": 2.47, "growth_for_these_energies": {"favours_the_defect": "most", "chemical_potentials_from_elements_at_0_K_eV": {"S": 0.0, "Zn": -1.96}, "in_equilibrium_with": ["the phases into which the crystal would decompose, in its place", "elemental S", "solid ZnS from the Materials Project"]}, "opposite_growth": {"chemical_potentials_from_elements_at_0_K_eV": {"S": -1.96, "Zn": 0.0}, "in_equilibrium_with": ["the phases into which the crystal would decompose, in its place", "elemental Zn", "solid ZnS from the Materials Project"], "adds_to_formation_energy_eV": 3.93}, "unpaired_electrons": {"+2": 0, "+1": 1, "0": 0, "-1": 1, "-2": 0}, "capture_of_a_carrier": {"charge_before": 0, "captures": "electron", "zero_phonon_line_eV": 1.9, "relaxation_energy_eV": 1.35, "mean_phonon_energy_meV": 30, "huang_rhys_factor": 44.3, "classical_barrier_to_nonradiative_capture_eV": 0.06, "emission_peak_if_radiative_eV": null, "emission_width_at_300_K_eV": null}}, "ground_state": {"method": "r²SCAN", "program": "our DFT code", "energy_above_hull_meV_per_atom": 22, "magnetic_order": "none"}, "notes_on_the_results": {"notes": ["Charges from +4 to −2 were calculated, in a supercell of 90 atoms whose images lie 11.2 Å apart. There, at one mean-value k-point, away from Γ, VASP relaxed 24 defect structures with PBEsol, and then, with r²SCAN, the best at each charge that the defect held. A relaxation stops, often at its first step in the second functional, once it is predicted to gain under 4 meV more in the first or 8 meV in the second, and that gain is counted. One that runs out of steps may have up to 50 meV left. The size correction (after Kumagai and Oba) uses a static permittivity of 8.2 to 8.5 by axis. Of two sites it is on the one that is lowest at a charge of +4, by 0.05 eV in PBEsol. Its other charges were started only there, and on another site its levels may differ.", "Aligned by the mean electrostatic potential, HSE06's valence-band top lies 0.47 eV below r²SCAN's, and its conduction-band bottom 0.18 eV above r²SCAN's, whose gap is 3.11 eV with the supercell's settings. Unless it is said below, a deep level stays put while those edges move, so its depth changes by that edge's shift.", "At a charge of +2, it has 3 S at 2.10 to 2.42 Å, where Zn had 4 S at 2.32 Å (of which 1 S is now 2.59 Å away). At a charge of +1, with one unpaired electron and 76% of the atoms' spin on two S, it has 3 S at 2.24 to 2.53 Å, where Zn had 4 S at 2.32 Å (of which 1 S is now 2.86 Å away), and lies 0.5 Å off the site. At a charge of 0, it has 3 S at 2.25 to 2.47 Å, where Zn had 4 S at 2.32 Å (of which 1 S is now 3.13 Å away), and lies 0.8 Å off the site. At a charge of −1, with one unpaired electron and 74% of the atoms' spin on two S, it has 1 Be at 2.09 Å and 1 S at 2.10 Å, where Zn had 4 S at 2.32 Å (of which 3 S are now 2.63 to 3.17 Å away), and lies 1.1 Å off the site, and one Be atom has moved 0.7 Å towards the defect's site. At a charge of −2, it has 1 Be at 2.06 Å, 1 S at 2.08 Å and 1 Zn at 2.45 Å, where Zn had 4 S at 2.32 Å (of which 3 S are now 2.90 to 3.45 Å away), and lies 1.7 Å off the site, and one S atom has moved 1.0 Å away from the defect's site.", "These energies put the crystal 22 meV per atom above its competing phases of other formulas, which is within the functional's error, so it is taken as level with them, which narrows the chemical potentials' range or fixes them.", "At a charge of 0 the defect can capture an electron from the conduction-band bottom, which frees 1.90 eV. The atoms then move, by 6.0 amu^½ Å in mass-weighted distance, and give 1.35 eV to phonons, so the emission peaks at 0.55 eV. Of that relaxation, 0.14 eV is the correction for the cell's size, mostly for the ions' polarisation beyond it. The motion and its forces are only those within the cell. By the forces that set off that motion, the phonons' mean energy is 30 meV, and so the Huang–Rhys factor is 44. That makes the band 0.48 eV wide at half its height in the cold, and 0.66 eV at 300 K. The two states' parabolas cross 0.06 eV up, which is the classical barrier to capture without light. Any error in HSE06's gap passes into these energies. Stiff modes rule the phonons' mean energy, so the Huang–Rhys factor is a lower bound. By these energies so much of what the capture frees goes to phonons that it would hardly give light, so its peak and width are only for information. In our tests in GaN, this method's emission peaks were 0.15 to 0.9 eV too low.", "That near the valence-band top, and at so high a charge, (+2/+1) may not lie in the gap at all, given the error of the correction for the cell's size.", "With the Fermi level less than 0.53 eV below the conduction-band bottom its energy is below zero, so it would form until it had pushed the Fermi level back.", "The level (+2/+1) lies inside r²SCAN's own valence band, and would leave the gap if it moved with that edge to HSE06's. Only the nearest neighbours are listed, so longer bonds may be left out. HSE06 often makes so wide a gap too narrow, by a few tenths of an eV or, in the widest, by over 2 eV, so levels may lie further from one edge or both than is given, and one just inside the true gap may be missed. The edges' error also passes into the formation energies of charged states, and of those with a shallow or localised carrier."]}, "run_times": {"this_property": ["Our DFT code, r²SCAN single point (10 atoms, 49 k-points): 4 s on 4 vCPUs (Intel Xeon 6975P-C).", "Our DFT code, HSE06 single point with band energies (10 atoms, 25 k-points, bands at 3 k-points): 27 s on 16 vCPUs (AMD EPYC).", "Our DFT code, r²SCAN single point with band energies (10 atoms, 144 k-points, bands at 4 k-points): 11 s on 4 vCPUs (AMD EPYC).", "Our DFT code, r²SCAN DFPT Γ-point phonons, permittivity and Born charges with their ground state (10 atoms, 49 k-points, further k-points of its own for the field's response): 24 s on 16 vCPUs (AMD EPYC).", "pydefect, finite-size charge corrections, 25 runs: 2 to 4 s each on 4 vCPUs (AMD EPYC), summing to 72 s.", "Its runs, timed or not, include those on the perfect crystal, and any on an element, but not those behind its hull of competing phases."]}}